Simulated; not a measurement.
{"formula": "Sc3Pd2Zn4", "space_group": "C2/m", "property": "plasma frequency and Fermi velocity", "method": {"name": "r²SCAN", "program": "The DFT code and BoltzTraP2 26.3.1", "known_error": "In our tests on 28 metals, its plasma frequencies missed the measured ones by 13% in the median and were mostly too high, most of all in the magnets Fe and FeSn, at 1.7 and 2.6 times the measured."}, "notes": ["BoltzTraP2 interpolated the bands from 8222 irreducible k-points. The sums over the Fermi surface are at 300 K, without spin–orbit coupling. The plasma frequency is Drude's, unscreened. All electrons are taken to have one mean free path λ, which isn't calculated. Correlations that make electrons heavier are left out."], "values": {"plasma_frequency_eV": 2.82, "rms_fermi_velocity_1e5_m_per_s": 2.92, "resistivity_times_mean_free_path_1e-16_ohm_m2": 20.3, "lowest_plasma_frequency_eV": 2.27, "highest_plasma_frequency_eV": 3.43, "resistivity_times_mean_free_path_along_best_axis_1e-16_ohm_m2": 14.5, "resistivity_times_mean_free_path_along_worst_axis_1e-16_ohm_m2": 30.7}, "structure": {"cell": {"a": 8.227, "b": 4.634, "c": 8.124, "beta": 97.99}, "sites": [["Sc", "2a", 0, 0, 0], ["Sc", "4i", 0.3736, 0, 0.2809], ["Pd", "4i", 0.282, 0, 0.6129], ["Zn", "4i", 0.0557, 0, 0.3623], ["Zn", "4i", 0.3193, 0, 0.9279]], "relaxed_in": "r²SCAN", "starting_structure": "a calculated one from the Alexandria database"}, "ground_state": {"method": "r²SCAN", "program": "dft", "energy_above_hull_meV_per_atom": 85, "magnetic_order": "none"}, "notes_on_the_results": {"notes": ["The plasma frequency is 3.43 eV at 4° from a, 2.64 along b and 2.27 at 4° from the normal to the ab plane, with a root mean square of 2.82. On their own k-mesh, these sums have 0.61 states per eV and atom at the Fermi level.", "The resistivity times λ is 14.5 × 10⁻¹⁶ Ω m² along a, 21.6 along b and 30.7 normal to the ab plane, with a harmonic mean of 20.3."]}, "run_times": {"this_property": ["r²SCAN single point with band energies, 14 runs (9 atoms, 300 k-points): from 9 s (bands at 141 k-points) to 36 s (bands at 1,645 k-points) on 16 vCPUs (AMD EPYC), summing to 5.1 min.", "BoltzTraP2, band interpolation and Boltzmann transport, 4 runs (9 atoms): from 4 s (4 bands, 141 irreducible k-points) to 31 s (5 bands, 2,684 irreducible k-points) on 4 vCPUs, summing to 46 s.", "BoltzTraP2, band interpolation and Boltzmann transport (9 atoms, 5 bands, 8,222 irreducible k-points): 2.9 min on 32 vCPUs (Intel Xeon).", "Together these used 3.0 vCPU-hours."]}}